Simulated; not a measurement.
{"formula": "Sc2GeTe4", "space_group": "C2/m", "property": "point defect", "of": {"defect": "Pm on Sc's site"}, "method": {"name": "HSE06 supercell at one k-point, with the atoms held where r²SCAN+rVV10 left them after a search in PBEsol, and corrected for its size, with the 4f electrons of Pm held in the core, as many as Pm³⁺ has", "program": "VASP 6.6.1, with our DFT code for the band gap and the permittivities, and pydefect 0.10.1 for the correction", "known_error": "This sort of defect wasn't checked systematically, but donors' levels deeper than 0.1 eV were 0.3 eV from measured ones on average, and anion vacancies' 0.5 eV; any level at which the 4f shell of Pm gains or loses an electron is missing, and so is any charge that needs one."}, "notes": ["Charges from +2 to −2 were calculated, in a supercell of 56 atoms whose images lie 11.0 Å apart. There, at one mean-value k-point, away from Γ, VASP relaxed 15 defect structures with PBEsol, and then, with r²SCAN+rVV10, the best at each charge that the defect held. A relaxation stops, often at its first step in the second functional, once it is predicted to gain under 4 meV more in the first or 8 meV in the second, and that gain is counted. One that runs out of steps may have up to 50 meV left. The size correction (after Kumagai and Oba) uses a static permittivity of 24 to 72 by axis.", "The 4f electrons of Pm are held in the core, so any band edge, level or trapping that they would bring is left out.", "An electron that might trap itself beside it wasn't sought. Only the nearest neighbours are listed, so longer bonds may be left out.", "The remaining notes are on the crystal's structure and ground state.", "With spin–orbit coupling a gap in r²SCAN+rVV10 is usually too narrow, so it needn't be nearer the real one than the gap without."], "caution": "The crystal's structure or ground state is in some doubt; see the notes after the results.", "structure": {"cell": {"a": 15.418, "b": 4.139, "c": 7.21, "beta": 116.27}, "sites": [["Sc", "4i", 0.2596, 0, 0.2782], ["Ge", "2a", 0, 0, 0], ["Te", "4i", 0.1211, 0, 0.4554], ["Te", "4i", 0.3653, 0, 0.0242]], "relaxed_in": "r²SCAN+rVV10", "starting_structure": "a calculated one from the Alexandria database"}, "values": {"host_band_gap_eV": 0.8, "stable_charges": [0], "transition_levels": []}, "ground_state": {"method": "r²SCAN+rVV10", "program": "our DFT code", "energy_above_hull_meV_per_atom": 52, "magnetic_order": "none"}, "notes_on_the_results": {"notes": ["VASP then ran HSE06 on one of the defect's structures and on the perfect cell, with the atoms held. Those are the states that were stable in r²SCAN or might become so, and the hybrid hasn't tested any other charge. The valence-band top is the perfect cell's highest level, moved by r²SCAN's step from its k-point to the true top, and the gap of 0.8 eV is HSE06's by our DFT code. These values leave out spin–orbit coupling, which narrows the ground state's gap by 0.12 eV.", "The defect is neutral at every Fermi level, with no level found in the gap. No positive state was found to be stable in the gap. No negative state was found to be stable in the gap.", "Counting from the valence-band top, the study from r²SCAN+rVV10's energies, in the same gap, has no level in the gap.", "At a charge of 0, it has 6 Te at 3.04 to 3.15 Å and 1 Ge at 3.58 Å, where Sc had 6 Te at 2.87 to 3.00 Å and 1 Ge at 3.60 Å.", "The remaining notes are on the crystal's structure and ground state.", "In r²SCAN+rVV10, a gap as narrow as this crystal's is often half the real one, or less."]}, "run_times": {"this_property": ["Our DFT code, r²SCAN single point, 2 runs (7 atoms): 8 s (48 k-points) and 14 s (200 k-points) on 4 vCPUs.", "Our DFT code, r²SCAN single point with band energies, 3 runs (7 atoms, 135 k-points): from 15 s (bands at 205 k-points) to 39 s (bands at 52 k-points) on 4 vCPUs, summing to 74 s.", "Our DFT code, HSE06 single point with band energies (7 atoms, 80 k-points, bands at 5 k-points): 1.9 min on 16 vCPUs (AMD EPYC).", "Our DFT code, r²SCAN single point with band energies (7 atoms, 108 k-points, bands at 4 k-points): 11 s on 4 vCPUs (AMD EPYC).", "Our DFT code, r²SCAN DFPT Γ-point phonons, permittivity and Born charges with their ground state (7 atoms, 135 k-points, 525-point k-mesh for the density and further k-points of its own for the field's response): 1.7 min on 16 vCPUs (Intel Xeon).", "pydefect, finite-size charge corrections, 12 runs: 2 to 3 s each on 4 vCPUs (AMD EPYC), summing to 25 s.", "Its runs, timed or not, include those on the perfect crystal, and the semilocal search for the defect's structures."]}}